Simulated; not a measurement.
{"formula": "PrAlO3", "space_group": "R-3c", "property": "phonon spectrum", "method": {"name": "harmonic phonons by finite displacements in r²SCAN", "program": "Our DFT code for the forces and phonopy 4.13 for the interpolation, with our own scripts for the force constants and sums", "known_error": "In our tests of r²SCAN on insulators without moments, the highest optical frequency at Γ, without any longitudinal shift, was typically 1.3% from the measured one (91 crystals) and the entropy at 298 K 1.2% (62), with nine in ten within about 6 and 4%, but one soft polar mode was 30% too low."}, "notes": ["The force constants are from frozen waves at 8 distinct wavevectors, on a superlattice that is at least 15 Å across.", "The LO–TO splitting is from Born charges and ε∞ found by perturbation theory in our DFT code with r²SCAN.", "The sums over the modes are given whether or not the crystal survives to each temperature, and leave out anharmonicity and thermal expansion.", "The sums also lack the part of the 4f electrons that are held in the core.", "An instability between the calculated wavevectors could be missed, as could a weak one to a uniform strain.", "The Debye temperature is that of a Debye spectrum with the same mean frequency, and can lie far from the usual one, which rests on the sound waves.", "The dispersion's lines are in the reciprocal axes of the conventional cell, and run from Γ up to the wave that doubles the primitive cell. A point with * is interpolated, which is least sure for the lowest branches, and can make a real mode imaginary. At ζ = 0 the longitudinal modes have their shift for that direction.", "Wavevectors q are in the reciprocal axes of the conventional cell.", "Our tests of these vibrations against measurement had no crystal with a partly filled 4f shell in the core.", "The remaining notes are on the crystal's structure and ground state.", "Pr is calculated as trivalent, with its 4f electrons held in the core, so their moment and levels are left out. Its PAW file is pslibrary's, regenerated with an added f projector that was set by agreement with VASP.", "Pr's filled 4f level can really lie above the anions' bands, and narrow the gap greatly.", "The gap in r²SCAN is usually too narrow, unless a real 4f level lies inside it."], "structure": {"cell": {"a": 5.353, "c": 12.995}, "sites": [["Pr", "6a", 0, 0, 0.25], ["Al", "6b", 0, 0, 0], ["O", "18e", 0.4585, 0, 0.25]], "relaxed_in": "r²SCAN", "starting_structure": "a calculated one from the Materials Project"}, "values": {"has_imaginary_modes": false, "highest_frequency_cm-1": 770, "optical_frequencies_at_gamma_cm-1": [55, 55, 134, 159, 164, 164, 198, 198, 230, 315, 315, 391, 427, 433, 433, 471, 475, 475, 497, 497, 503, 504, 504, 638, 663, 663, 770], "frequencies_at_zone_boundary_cm-1": {"q = (0, 1/2, 1)": [84, 97, 114, 124, 139, 155, 225, 251, 252, 310, 337, 357, 362, 366, 383, 385, 400, 402, 427, 433, 483, 538, 543, 556, 627, 635, 650, 651, 670, 732], "q = (1/2, 0, 1/2)": [102, 102, 120, 120, 136, 136, 206, 206, 231, 231, 277, 277, 370, 370, 405, 405, 434, 434, 470, 470, 479, 479, 571, 571, 585, 585, 594, 594, 758, 758], "q = (0, 0, 3/2)": [121, 121, 121, 121, 139, 139, 231, 231, 231, 231, 324, 324, 368, 368, 411, 411, 411, 411, 483, 483, 483, 483, 566, 566, 585, 585, 585, 585, 753, 753]}, "dispersion_cm-1": {"(ζ, 0, 0)": {"ζ = 0": [0, 0, 0, 55, 55, 134, 159, 164, 164, 198, 230, 276, 315, 316, 391, 427, 433, 471, 475, 475, 496, 497, 503, 504, 504, 613, 638, 663, 742, 770], "ζ = 3/4": [97, 104, 115, 132, 145, 151, 223, 229, 241, 257, 284, 317, 328, 375, 394, 406, 429, 446, 450, 476, 483, 488, 531, 575, 582, 594, 595, 644, 733, 754], "ζ = 3/2": [84, 97, 114, 124, 139, 155, 225, 251, 252, 310, 337, 357, 362, 366, 383, 385, 400, 402, 427, 433, 483, 538, 543, 556, 627, 635, 650, 651, 670, 732]}, "(ζ, ζ, 0)": {"ζ = 0": [0, 0, 0, 55, 55, 134, 159, 164, 164, 198, 230, 276, 315, 316, 391, 427, 433, 471, 475, 475, 496, 497, 503, 504, 504, 613, 638, 663, 742, 770], "ζ = 1/3*": [96, 104, 109, 119, 144, 154, 224, 249, 257, 284, 315, 315, 329, 355, 376, 416, 431, 434, 445, 463, 472, 507, 540, 573, 599, 605, 620, 637, 734, 735], "ζ = 1/2": [84, 97, 114, 124, 139, 155, 225, 251, 252, 310, 337, 357, 362, 366, 383, 385, 400, 402, 427, 433, 483, 538, 543, 556, 627, 635, 650, 651, 670, 732]}, "(0, 0, ζ)": {"ζ = 0": [0, 0, 0, 55, 55, 134, 164, 164, 198, 198, 230, 270, 315, 315, 391, 433, 433, 471, 475, 475, 497, 497, 503, 504, 504, 576, 663, 663, 727, 770], "ζ = 3/4*": [76, 76, 127, 129, 134, 134, 187, 187, 218, 218, 260, 287, 350, 350, 373, 447, 447, 447, 466, 466, 508, 508, 512, 512, 525, 580, 643, 643, 735, 767], "ζ = 3/2": [121, 121, 121, 121, 139, 139, 231, 231, 231, 231, 324, 324, 368, 368, 411, 411, 411, 411, 483, 483, 483, 483, 566, 566, 585, 585, 585, 585, 753, 753]}}, "density_of_states": {"bin_width_cm-1": 40, "percent_of_modes": [0, 1, 9, 10, 2, 6, 5, 6, 6, 5, 10, 8, 7, 4, 6, 7, 2, 1, 5, 1]}, "mean_frequency_cm-1": 384, "mean_frequency_by_element_cm-1": {"Pr": 139, "Al": 435, "O": 449}, "debye_temperature_of_the_mean_frequency_K": 737, "widest_gap_cm-1": 7, "branch_groups": [{"branches": 28, "range_cm-1": [0, 663], "kinetic_energy_percent": {"O": 58, "Pr": 21, "Al": 21}}, {"branches": 2, "range_cm-1": [670, 770], "kinetic_energy_percent": {"O": 89, "Al": 10}}], "zero_point_energy_meV_per_atom": 71.4, "vibrational_free_energy_meV_per_atom": {"50 K": 71, "100 K": 70, "200 K": 62, "298 K": 48, "600 K": -31, "1000 K": -191}, "vibrational_entropy_J_per_K_mol_atoms": {"50 K": 0.9, "100 K": 3.9, "200 K": 10.9, "298 K": 17.4, "600 K": 32.1, "1000 K": 44.2}, "isochoric_heat_capacity_J_per_K_mol_atoms": {"50 K": 2.4, "100 K": 6.6, "200 K": 14.1, "298 K": 18.4, "600 K": 22.9, "1000 K": 24.2}, "isochoric_specific_heat_at_298_K_J_per_g_K": 0.427, "mean_on_site_force_constant_N_per_m": {"Pr": 209, "Al": 325, "O": 217}, "rms_displacement_along_one_axis_at_298_K_Å": {"Pr": 0.063, "Al": 0.055, "O": 0.073}, "rms_displacement_along_one_axis_at_0_K_Å": {"Pr": 0.031, "Al": 0.041, "O": 0.054}, "rms_displacement_by_axis_at_298_K_Å": {"Pr": {"c": 0.064, "perpendicular to c": 0.062}, "Al": {"c": 0.054, "perpendicular to c": 0.055}, "O": {"c": 0.075, "perpendicular to c": 0.071}}}, "ground_state": {"method": "r²SCAN", "program": "our DFT code", "energy_above_hull_meV_per_atom": 0, "magnetic_order_without_4f_moments": "none"}, "notes_on_the_results": {"notes": ["The optical frequencies at Γ are without the shift of the longitudinal modes, which takes none above the highest.", "The zone's boundary is listed only where a wave doubles the cell. The softest mode there has 84% of its kinetic energy on Pr and 16% on O. Pr moves furthest."]}, "run_times": {"this_property": ["Our DFT code, r²SCAN single point, 30 runs: from 7 s (10 atoms, 128 k-points) to 29 s (20 atoms, 64 k-points) on 4 vCPUs (AMD EPYC), summing to 12 min.", "Our DFT code, r²SCAN single point, 33 runs (40 atoms, 32 k-points): 11 to 28 s each on 16 vCPUs (AMD EPYC), summing to 10 min.", "Our DFT code, r²SCAN DFPT permittivity and Born charges with their ground state (10 atoms, 108 k-points, 144-point k-mesh for the field's response in a reduced basis, 768-point k-mesh for the sum of the electric susceptibility): 2.6 min on 4 vCPUs (AMD EPYC).", "phonopy, phonon spectrum and thermal properties from given force constants (10 atoms): 3 s on 4 vCPUs (Intel Xeon).", "phonopy, phonon density of states from given force constants (10 atoms): 2 s on 4 vCPUs (Intel Xeon).", "phonopy, phonon dispersion from given force constants (10 atoms): 2 s on 4 vCPUs (Intel Xeon).", "Together these used 3.7 vCPU-hours."]}}